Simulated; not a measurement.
{"formula": "NaOsBr5", "space_group": "C2/c", "property": "magnetic ground state among collinear orders", "method": {"name": "r²SCAN+rVV10", "program": "dft", "known_error": "On insulators without a U in our tests, it told rightly whether a magnet has a net moment or is an antiferromagnet in 124 of 135, missed measured ordered moments by 0.4 μB on average, and gave an order to 9 of 22 that really have none. Its competing phases and elements may have used any of our builds. Put on one zero, their energies agreed within 0.13 meV per atom in nine of ten, but about one magnetic run in fifty ended in another state."}, "notes": ["The moments are spins alone, and a site's is that within a sphere whose radius is about 0.4 of its atom's shortest bond. That holds only a third to three quarters of a 4d or 5d ion's spin.", "A label such as Br2 counts that element's sites, in the structure's order.", "The values with spin–orbit coupling rest on a further run, with no atom moved and the spins started along c. All the others leave it out.", "Without a U, the gap in r²SCAN+rVV10 of a compound with moments on an open d shell can be several times too narrow.", "The magnetic orders were compared without spin–orbit coupling, which is strong on Os, and can change which is lowest."], "caution": "Some of these results are doubtful; see the notes after them.", "values": {"magnetic_order": "antiferromagnetic", "kind_of_order_is_decided_in_this_method": true, "net_moment_μB_per_formula_unit": 0.0, "site_moments_μB": {"Os": [1.2, -1.2], "Br2": [0.05, -0.05], "Br3": [0.05, -0.05]}, "with_spin_orbit": {"sizes_of_spin_moments_μB": {"Os": 1.09}}, "without_it_on_the_same_k_points": {"sizes_of_spin_moments_μB": {"Os": 1.2}}, "list_of_orders": [{"order": "the ground state's order (spins opposed in all of the Os–Os pairs at 4.49 Å and all at 6.95 Å)", "energy_meV_per_magnetic_atom": -14.8}, {"order": "spins opposed in all of the Os–Os pairs at 4.49 Å and none at 6.95 Å", "energy_meV_per_magnetic_atom": -9.9}, {"order": "spins opposed in half of the Os–Os pairs at 4.49 Å and all at 6.95 Å", "energy_meV_per_magnetic_atom": -9.2}, {"order": "spins opposed in half of the Os–Os pairs at 4.49 Å and half at 6.95 Å", "energy_meV_per_magnetic_atom": -8.6}, {"order": "parallel spins", "energy_meV_per_magnetic_atom": 0}]}, "structure": {"cell": {"a": 7.976, "b": 11.381, "c": 8.977, "beta": 108.84}, "sites": [["Na", "4e", 0, 0.3868, 0.25], ["Os", "4a", 0, 0, 0], ["Br", "4e", 0, 0.0977, 0.25], ["Br", "8f", 0.1289, 0.1879, 0.625], ["Br", "8f", 0.1977, 0.4216, 0.9564]], "relaxed_in": "r²SCAN+rVV10", "starting_structure": "a calculated one from the Alexandria database"}, "ground_state": {"method": "r²SCAN+rVV10", "program": "dft", "energy_above_hull_meV_per_atom": 60}, "notes_on_the_results": {"notes": ["By their coarse meshes of k-points, the list's energies can be several meV off.", "The crystal's relaxation moved far from the starting structure.", "The crystal's strongest bonds, judged by their lengths, formed layers before its relaxation, and now form a three-dimensional network.", "Spins are opposed in all of the Os–Os pairs at 4.49 Å. The spins form alternating (1 0 −1) layers, 3.4 Å apart.", "This is the lowest state found from 13 collinear starts. The list's distances and energies, per Os, are from rougher runs with fewer k-points, on the structure relaxed from parallel spins. With the full k-points, and relaxed only where that promised a gain, this state lies 14.6 meV per Os below parallel spins. Relaxing this order promised next to no gain, so its structure is the one to which the parallel start relaxed. The list leaves out further states, from −5.3 up. In the list, the state at 0 is a metal.", "By the formula's charges, its Os has four 5d electrons, and in an octahedron spin–orbit coupling usually leaves such an ion with no moment (J = 0). So the real crystal may well have no moments on Os, and no order of them. In our tests K₂OsBr₆ and Ba₂YIrO₆ kept their moments even with the coupling, though both are really non-magnetic (Warzanowski et al., doi:10.1103/PhysRevB.108.125120, 2023; and Hammerath et al., arXiv:1707.06027, 2017)."]}}